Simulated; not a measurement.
{"formula": "La4SnGe", "space_group": "P2_1/m", "property": "electric field gradients and quadrupole couplings", "method": {"name": "r²SCAN", "program": "dft", "known_error": "These runs use the DFT code's usual PAW data, as the ground state did."}, "notes": ["The gradients are for atoms at rest. Vzz is the tensor's principal value of largest size. A coupling is the size of eQVzz/h, for the isotope's tabulated quadrupole moment Q (Stone, IAEA, INDC(NDS)-0833, 2021). A site's number counts its element's sites in the structure's order.", "Spin–orbit coupling is left out, which can move the gradients at and beside Sn. In our tests it moved some heavy elements' by next to nothing, and Bi's in Bi₂Se₃ by over half.", "The gradients are those of the magnetic state, whose order, uneven filling of the orbitals or slight distortion can give a site a gradient or an asymmetry that the structure's symmetry forbids. Where it makes a site's atoms differ, the largest is given. An NQR line leaves out the hyperfine field of that order, which would split it.", "The remaining notes are on the crystal's structure and ground state.", "r²SCAN can give a metal moments that are too large, or that the real one lacks, and can choose the wrong order."], "caution": "Some of these results are doubtful; see the notes after them.", "structure": {"cell": {"a": 6.026, "b": 7.012, "c": 9.18, "beta": 101.34}, "sites": [["La", "2e", 0.1648, 0.25, 0.05], ["La", "2e", 0.7908, 0.25, 0.631], ["La", "4f", 0.3203, 0.5253, 0.7414], ["Sn", "2e", 0.2264, 0.25, 0.4166], ["Ge", "2e", 0.6565, 0.25, 0.9485]], "relaxed_in": "r²SCAN", "starting_structure": "a calculated one from the Alexandria database"}, "values": {"sites": {"La1": {"Vzz_1e21_V_per_m2": -10.3, "asymmetry": 0.66, "Vzz_axis": "along a", "isotope": "139La", "quadrupole_coupling_size_MHz": 51.4, "highest_NQR_line_MHz": 10.5}, "La2": {"Vzz_1e21_V_per_m2": -5.36, "asymmetry": 0.91, "Vzz_axis": "towards a neighbouring Ge", "isotope": "139La", "quadrupole_coupling_size_MHz": 26.7, "highest_NQR_line_MHz": 5.21}, "La3": {"Vzz_1e21_V_per_m2": 13.4, "asymmetry": 0.56, "Vzz_axis": "at 34° to its shortest bond (to La)", "isotope": "139La", "quadrupole_coupling_size_MHz": 66.7, "highest_NQR_line_MHz": 13.8}, "Sn": {"Vzz_1e21_V_per_m2": 6.58, "asymmetry": 0.41}, "Ge": {"Vzz_1e21_V_per_m2": 5.43, "asymmetry": 0.48, "isotope": "73Ge", "quadrupole_coupling_size_MHz": 25.7, "highest_NQR_line_MHz": 4.21}}}, "ground_state": {"method": "r²SCAN", "program": "dft", "energy_above_hull_meV_per_atom": 70, "magnetic_order": "antiferromagnetic", "kind_of_order_is_decided_in_this_method": false}, "notes_on_the_results": {"notes": ["At Sn and Ge, a coarser mesh of k-points may change the gradient by up to a quarter, or by 0.04 × 10²¹ V/m² where it is small.", "Where the asymmetry is near 1, Vzz's sign and axis say little.", "The remaining notes are on the crystal's structure and ground state.", "The magnetic order is undecided, since the lowest states are too close to rank with confidence."]}, "run_times": {"this_property": ["r²SCAN single point with electric field gradients (24 atoms, 270 k-points, spin-polarised): 10 min on 16 vCPUs (Intel Xeon).", "r²SCAN single point with electric field gradients on a coarser k-mesh as a check (24 atoms, 120 k-points, spin-polarised): 1.9 min on 16 vCPUs (Intel Xeon).", "Together these used 3.2 vCPU-hours."]}}